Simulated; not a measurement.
{"formula": "Sn2(PO4)2(SO4)", "space_group": "Cc", "property": "electric field gradients and quadrupole couplings", "method": {"name": "r²SCAN", "program": "dft", "known_error": "In our tests on 74 crystals, 83 quadrupole couplings of various elements lay typically 10% from the measured ones, and within 25% four times in five, though small ones can be far off."}, "notes": ["The gradients are for atoms at rest. Vzz is the tensor's principal value of largest size. A coupling is the size of eQVzz/h, for the isotope's tabulated quadrupole moment Q (Stone, IAEA, INDC(NDS)-0833, 2021). A site's number counts its element's sites in the structure's order.", "Spin–orbit coupling is left out, which can move the gradients at and beside Sn. In our tests it moved some heavy elements' by next to nothing, and Bi's in Bi₂Se₃ by over half.", "The remaining notes are on the crystal's structure and ground state.", "The gap in r²SCAN is typically 20 to 30% too narrow, by our tests."], "caution": "Some of these results are doubtful; see the notes after them.", "structure": {"cell": {"a": 14.86, "b": 8.634, "c": 8.947, "beta": 124.51}, "sites": [["Sn", "4a", 0, 0.241, 0], ["Sn", "4a", 0.2233, 0.2502, 0.6277], ["P", "4a", 0.1124, 0.0288, 0.814], ["P", "4a", 0.2564, 0.4072, 0.3255], ["S", "4a", 0.4624, 0.0892, 0.7977], ["O", "4a", 0.0638, 0.1364, 0.8843], ["O", "4a", 0.0187, 0.073, 0.1674], ["O", "4a", 0.0682, 0.347, 0.4408], ["O", "4a", 0.145, 0.344, 0.1747], ["O", "4a", 0.2026, 0.073, 0.4658], ["O", "4a", 0.1619, 0.1215, 0.7336], ["O", "4a", 0.279, 0.3818, 0.5137], ["O", "4a", 0.2587, 0.4166, 0.8063], ["O", "4a", 0.3455, 0.3271, 0.3159], ["O", "4a", 0.3793, 0.1628, 0.8155], ["O", "4a", 0.4602, 0.0797, 0.3162], ["O", "4a", 0.4387, 0.1157, 0.6158]], "relaxed_in": "r²SCAN", "starting_structure": "a calculated one from the Materials Project"}, "values": {"sites": {"Sn1": {"Vzz_1e21_V_per_m2": -4.97, "asymmetry": 0.97}, "Sn2": {"Vzz_1e21_V_per_m2": 17.2, "asymmetry": 0.14}, "P1": {"Vzz_1e21_V_per_m2": 0.54, "asymmetry": 0.09}, "P2": {"Vzz_1e21_V_per_m2": 1.12, "asymmetry": 0.38}, "S": {"Vzz_1e21_V_per_m2": 1.29, "asymmetry": 0.23, "isotope": "33S", "quadrupole_coupling_size_MHz": 2.16, "highest_NQR_line_MHz": 1.09}, "O1": {"Vzz_1e21_V_per_m2": 13.6, "asymmetry": 0.05, "Vzz_axis": "towards a neighbouring P", "isotope": "17O", "quadrupole_coupling_size_MHz": 8.42, "highest_NQR_line_MHz": 2.52}, "O2": {"Vzz_1e21_V_per_m2": 11.6, "asymmetry": 0.34, "Vzz_axis": "at 18° to its shortest bond (to P)", "isotope": "17O", "quadrupole_coupling_size_MHz": 7.16, "highest_NQR_line_MHz": 2.1}, "O3": {"Vzz_1e21_V_per_m2": 16.2, "asymmetry": 0.08, "Vzz_axis": "towards a neighbouring S", "isotope": "17O", "quadrupole_coupling_size_MHz": 10.0, "highest_NQR_line_MHz": 3.0}, "O4": {"Vzz_1e21_V_per_m2": 13.6, "asymmetry": 0.07, "Vzz_axis": "towards a neighbouring P", "isotope": "17O", "quadrupole_coupling_size_MHz": 8.45, "highest_NQR_line_MHz": 2.53}, "O5": {"Vzz_1e21_V_per_m2": 12.0, "asymmetry": 0.33, "Vzz_axis": "at 17° to its shortest bond (to P)", "isotope": "17O", "quadrupole_coupling_size_MHz": 7.44, "highest_NQR_line_MHz": 2.18}, "O6": {"Vzz_1e21_V_per_m2": 13.8, "asymmetry": 0.04, "Vzz_axis": "towards a neighbouring P", "isotope": "17O", "quadrupole_coupling_size_MHz": 8.57, "highest_NQR_line_MHz": 2.57}, "O7": {"Vzz_1e21_V_per_m2": 12.0, "asymmetry": 0.33, "Vzz_axis": "at 17° to its shortest bond (to P)", "isotope": "17O", "quadrupole_coupling_size_MHz": 7.44, "highest_NQR_line_MHz": 2.19}, "O8": {"Vzz_1e21_V_per_m2": 12.6, "asymmetry": 0.28, "Vzz_axis": "at 15° to its shortest bond (to P)", "isotope": "17O", "quadrupole_coupling_size_MHz": 7.79, "highest_NQR_line_MHz": 2.3}, "O9": {"Vzz_1e21_V_per_m2": 12.3, "asymmetry": 0.33, "Vzz_axis": "at 20° to its shortest bond (to P)", "isotope": "17O", "quadrupole_coupling_size_MHz": 7.59, "highest_NQR_line_MHz": 2.23}, "O10": {"Vzz_1e21_V_per_m2": 15.0, "asymmetry": 0.29, "Vzz_axis": "towards a neighbouring S", "isotope": "17O", "quadrupole_coupling_size_MHz": 9.27, "highest_NQR_line_MHz": 2.74}, "O11": {"Vzz_1e21_V_per_m2": 15.5, "asymmetry": 0.21, "Vzz_axis": "towards a neighbouring S", "isotope": "17O", "quadrupole_coupling_size_MHz": 9.59, "highest_NQR_line_MHz": 2.85}, "O12": {"Vzz_1e21_V_per_m2": 15.3, "asymmetry": 0.22, "Vzz_axis": "towards a neighbouring S", "isotope": "17O", "quadrupole_coupling_size_MHz": 9.47, "highest_NQR_line_MHz": 2.81}}}, "ground_state": {"method": "r²SCAN", "program": "dft", "energy_above_hull_meV_per_atom": 0, "magnetic_order": "none"}, "notes_on_the_results": {"notes": ["By Löwdin's projections, O11's p orbital along the axis of Vzz holds 1.42 electrons, and the two across it 1.80 each on average; O12's p orbital along the axis of Vzz holds 1.42 electrons, and the two across it 1.79 each on average; O3's p orbital along the axis of Vzz holds 1.44 electrons, and the two across it 1.82 each on average. These counts move charge from anions to cations, so they compare only between sites with like neighbours, and to about 0.03 electron. In our tests such counts followed large changes of a gradient, but not always those of about 10%.", "Where the asymmetry is near 1, Vzz's sign and axis say little.", "The remaining notes are on the crystal's structure and ground state.", "The crystal's relaxation moved far from the starting structure."]}, "run_times": {"this_property": ["r²SCAN single point with electric field gradients (34 atoms, 96 k-points): 27 s on 16 vCPUs (AMD EPYC).", "r²SCAN single point (34 atoms, 96 k-points): 36 s on 16 vCPUs (AMD EPYC).", "Together these used 17 vCPU-minutes."]}}